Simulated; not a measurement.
{"pair": "Ar–Ba", "atomic_numbers": [18, 56], "series": ["Short-range repulsion between Ar and another atom", "Short-range repulsion between Ba and another atom"], "about": "The energy of two neutral atoms as they're pushed together, over that of the separate atoms in the same method. It sets how an ion scatters and slows in plasma etching, sputtering and implantation. Each value is that of the lowest electronic state found with the nuclei at rest. A real collision can be too fast to stay in that state, and can eject electrons, and in a solid the neighbours change the last few eV.", "method": "All-electron calculations in PySCF, spin-unrestricted, with scalar relativity (spin-free X2C), Gaussian nuclei, density fitting and no spin–orbit coupling. The basis is Dyall's uncontracted all-electron triple-zeta one, to which we added even-tempered diffuse functions, and d and f functions in its gaps. It has no counterpoise correction. Of the functionals, r²SCAN is the main one, and only ωB97M-V has a term for dispersion.", "search": "At each distance r²SCAN searched the spins and the numbers of filled σ, π, δ and φ orbitals, in the like double-zeta basis, with real orbitals and the symmetry C2v. It moved one electron at a time, tried the neighbouring distances' configurations and orbitals, and tried opposite spins on the two atoms. The other methods ranked up to twelve of its configurations within 2 eV of its lowest, in that basis. Its own lowest few and each of theirs were then run in the triple-zeta basis, where each method gives its lowest. They all start from r²SCAN's orbitals, so they can miss a state that it puts higher or lacks, as where Hartree–Fock would part the two spins further, or slide into another of the same symmetry. No solution's stability was tested, so one may be a saddle point, and too high. For each free atom, up to eight within 2 eV were run in every method. A d-block atom was also run from every high-spin filling of its s and d orbitals, and of their hybrids. Under about 100 eV, Hartree–Fock then made a like search of its own for the pair, and gives the lower of its two results. MP2 and CCSD(T) weren't run on that search's states.", "correlated_methods": "CCSD(T) is unrestricted MP2 in the triple-zeta basis, plus the difference between CCSD(T) and MP2 in the double-zeta one, without its highest empty orbitals. For the pair it's the lowest over the configurations that are lowest in r²SCAN, ωB97M-V or MP2. A run with an amplitude over 0.6 has broken down, and isn't counted, for the pair or for an atom. CCSD(T) also needs the same Hartree–Fock determinant in both bases. So under 100 eV it isn't given where a jump in the difference between their MP2 correlation energies suggests otherwise, as at about 0.2% of points. MP2 and CCSD(T) correlate the outer 28 of the 74 electrons, and are given only at distances where a gap still lies between those and the rest. In MP2 tests of four heavy pairs that freeze shallow shells, that raised the repulsion by up to 4% at 20 to 110 eV, and by up to 16% at a few eV.", "formulas": "ZBL, Kr–C and Molière aren't calculations of this pair. They're the general screened Coulomb formulas that simulators of sputtering and implantation use, with the last two on Firsov's screening length, as in SDTrimSP's manual (Mutzke et al., report IPP 2019-02).", "numerical_checks": "A sample of 89 pairs was searched again, about twice as widely. Atoms with open d shells are the hardest to search, and there is one such atom in 39 of those pairs, and two in 14. Of the sample's 1845 distances, the second search was over 0.05 eV lower at 5 (at worst by 0.08 eV, for Mg–La at 2.2 Å, or 4% of its energy of 2.11 eV), and the first at 4 (at worst by 0.12 eV, for Br–Zr at 2 Å, or 7.1% of its energy of -1.67 eV). At 24 test geometries of 12 pairs, a much finer grid, exact integrals on the same density, and dropping fewer nearly dependent functions each moved r²SCAN's repulsion by at most 0.004 eV, and at most 0.7%.", "lab_check": "This sort of pair hasn't been checked against measurements, which we have only for pairs of noble gases. Pairs of noble gases missed our check against 26 curves of 14 pairs, which were fitted to the scattering of fast beams between 1954 and 1974, and mostly come from one review (Leonas, Sov. Phys. Usp. 15, 266 (1973)). At the middles of those curves, from 0.4 to 78 eV, r²SCAN's closest approach is off by a mean 5.4% (the mark was 5%, the signed mean is +3.7% and the worst 13%), CCSD(T)'s by 5.4% and the ZBL formula's by 9.7%. In its changes between pairs, of a mean 0.61 Å, r²SCAN is off by 21% (the mark was a third), with the right sign in 219 of the 222 over 0.1 Å.", "free_atoms_in_r²SCAN": {"Ar": {"spin": 0, "highest_filled_level_eV": -10.71}, "Ba": {"spin": 0, "highest_filled_level_eV": -3.21}}, "energies_eV": [{"distance_Å": 0.25, "r²SCAN": 10265.7, "LDA": 10241.4, "PBE0": 10262.1, "ωB97M-V": 10268.1, "Hartree–Fock": 10286.3, "ZBL": 10372.8, "Kr–C": 10016.5, "Molière": 10066.0}, {"distance_Å": 0.3, "r²SCAN": 6700.2, "LDA": 6681.8, "PBE0": 6698.0, "ωB97M-V": 6703.0, "Hartree–Fock": 6717.5, "ZBL": 6712.3, "Kr–C": 6509.2, "Molière": 6787.0}, {"distance_Å": 0.35, "r²SCAN": 4517.7, "LDA": 4502.1, "PBE0": 4516.2, "ωB97M-V": 4520.2, "Hartree–Fock": 4532.9, "ZBL": 4534.8, "Kr–C": 4406.0, "Molière": 4788.1}, {"distance_Å": 0.4, "r²SCAN": 3178.4, "LDA": 3164.1, "PBE0": 3177.2, "ωB97M-V": 3180.6, "Hartree–Fock": 3193.3, "MP2": 3188.2, "CCSD(T)": 3188.6, "ZBL": 3168.6, "Kr–C": 3077.0, "Molière": 3486.8}, {"distance_Å": 0.45, "r²SCAN": 2316.7, "LDA": 2303.8, "PBE0": 2316.0, "ωB97M-V": 2319.0, "Hartree–Fock": 2332.4, "MP2": 2326.3, "CCSD(T)": 2327.1, "ZBL": 2274.6, "Kr–C": 2203.5, "Molière": 2597.6}, {"distance_Å": 0.5, "r²SCAN": 1734.5, "LDA": 1723.1, "PBE0": 1734.2, "ωB97M-V": 1736.8, "Hartree–Fock": 1750.1, "MP2": 1744.1, "CCSD(T)": 1744.9, "ZBL": 1669.4, "Kr–C": 1611.1, "Molière": 1967.9}, {"distance_Å": 0.6, "r²SCAN": 997.0, "LDA": 988.1, "PBE0": 997.1, "ωB97M-V": 999.2, "Hartree–Fock": 1010.7, "MP2": 1005.0, "CCSD(T)": 1005.8, "ZBL": 947.1, "Kr–C": 905.8, "Molière": 1170.3}, {"distance_Å": 0.7, "r²SCAN": 606.0, "LDA": 599.4, "PBE0": 606.5, "ωB97M-V": 608.2, "Hartree–Fock": 618.0, "MP2": 612.4, "CCSD(T)": 613.2, "ZBL": 566.2, "Kr–C": 536.5, "Molière": 718.9}, {"distance_Å": 0.8, "r²SCAN": 395.1, "LDA": 389.8, "PBE0": 395.8, "ωB97M-V": 397.3, "Hartree–Fock": 406.5, "MP2": 400.3, "CCSD(T)": 401.2, "ZBL": 351.8, "Kr–C": 330.4, "Molière": 451.6}, {"distance_Å": 0.9, "r²SCAN": 269.1, "LDA": 264.4, "PBE0": 269.7, "ωB97M-V": 271.0, "Hartree–Fock": 279.9, "MP2": 273.1, "CCSD(T)": 274.1, "ZBL": 225.3, "Kr–C": 209.5, "Molière": 288.3}, {"distance_Å": 1.0, "r²SCAN": 187.9, "LDA": 184.0, "PBE0": 188.5, "ωB97M-V": 189.7, "Hartree–Fock": 197.4, "MP2": 191.3, "CCSD(T)": 192.1, "ZBL": 147.9, "Kr–C": 135.8, "Molière": 186.4}, {"distance_Å": 1.1, "r²SCAN": 131.4, "LDA": 128.4, "PBE0": 132.0, "ωB97M-V": 133.4, "Hartree–Fock": 138.8, "MP2": 134.7, "CCSD(T)": 135.2, "ZBL": 99.17, "Kr–C": 89.54, "Molière": 121.8}, {"distance_Å": 1.2, "r²SCAN": 91.83, "LDA": 89.08, "PBE0": 92.33, "ωB97M-V": 93.43, "Hartree–Fock": 98.21, "MP2": 94.41, "CCSD(T)": 94.9, "ZBL": 67.74, "Kr–C": 59.82, "Molière": 80.22}, {"distance_Å": 1.3, "r²SCAN": 65.04, "LDA": 62.79, "PBE0": 65.4, "ωB97M-V": 66.41, "Hartree–Fock": 70.87, "MP2": 67.12, "CCSD(T)": 67.48, "ZBL": 47.06, "Kr–C": 40.37, "Molière": 53.21}, {"distance_Å": 1.4, "r²SCAN": 46.84, "LDA": 44.98, "PBE0": 47.13, "ωB97M-V": 48.14, "Hartree–Fock": 51.68, "MP2": 48.62, "CCSD(T)": 48.97, "ZBL": 33.2, "Kr–C": 27.47, "Molière": 35.5}, {"distance_Å": 1.5, "r²SCAN": 33.91, "LDA": 31.96, "PBE0": 33.95, "ωB97M-V": 34.65, "Hartree–Fock": 37.87, "MP2": 34.78, "CCSD(T)": 35.19, "ZBL": 23.76, "Kr–C": 18.81, "Molière": 23.81}, {"distance_Å": 1.6, "r²SCAN": 24.4, "LDA": 22.72, "PBE0": 24.4, "ωB97M-V": 25.02, "Hartree–Fock": 27.74, "MP2": 25.11, "CCSD(T)": 25.47, "ZBL": 17.22, "Kr–C": 12.96, "Molière": 16.04}, {"distance_Å": 1.8, "r²SCAN": 12.75, "LDA": 11.51, "PBE0": 12.74, "ωB97M-V": 13.19, "Hartree–Fock": 15.05, "MP2": 13.21, "CCSD(T)": 13.48, "ZBL": 9.373, "Kr–C": 6.227, "Molière": 7.362}, {"distance_Å": 2.0, "r²SCAN": 6.6, "LDA": 5.704, "PBE0": 6.601, "ωB97M-V": 6.904, "Hartree–Fock": 8.152, "MP2": 6.897, "CCSD(T)": 7.071, "ZBL": 5.305, "Kr–C": 3.034, "Molière": 3.421}, {"distance_Å": 2.2, "r²SCAN": 3.348, "LDA": 2.72, "PBE0": 3.372, "ωB97M-V": 3.559, "Hartree–Fock": 4.394, "MP2": 3.549, "CCSD(T)": 3.652, "ZBL": 3.098, "Kr–C": 1.494, "Molière": 1.606}, {"distance_Å": 2.4, "r²SCAN": 1.674, "LDA": 1.242, "PBE0": 1.717, "ωB97M-V": 1.821, "Hartree–Fock": 2.391, "MP2": 1.819, "CCSD(T)": 1.874, "ZBL": 1.855, "Kr–C": 0.742, "Molière": 0.76}, {"distance_Å": 2.6, "r²SCAN": 0.843, "LDA": 0.548, "PBE0": 0.897, "ωB97M-V": 0.946, "Hartree–Fock": 1.349, "MP2": 0.953, "CCSD(T)": 0.977, "ZBL": 1.132, "Kr–C": 0.371, "Molière": 0.362}, {"distance_Å": 2.8, "r²SCAN": 0.447, "LDA": 0.24, "PBE0": 0.501, "ωB97M-V": 0.517, "Hartree–Fock": 0.816, "MP2": 0.53, "CCSD(T)": 0.537, "ZBL": 0.701, "Kr–C": 0.187, "Molière": 0.174}, {"distance_Å": 3.0, "r²SCAN": 0.265, "LDA": 0.108, "PBE0": 0.309, "ωB97M-V": 0.308, "Hartree–Fock": 0.541, "MP2": 0.323, "CCSD(T)": 0.322, "ZBL": 0.439, "Kr–C": 0.095, "Molière": 0.084}, {"distance_Å": 3.25, "r²SCAN": 0.167, "LDA": 0.037, "PBE0": 0.19, "ωB97M-V": 0.181, "Hartree–Fock": 0.364, "MP2": 0.195, "CCSD(T)": 0.195, "ZBL": 0.248, "Kr–C": 0.041, "Molière": 0.034}, {"distance_Å": 3.5, "r²SCAN": 0.122, "LDA": 0.002, "PBE0": 0.124, "ωB97M-V": 0.111, "Hartree–Fock": 0.264, "MP2": 0.124, "CCSD(T)": 0.128, "ZBL": 0.141, "Kr–C": 0.018, "Molière": 0.014}, {"distance_Å": 3.75, "r²SCAN": 0.094, "LDA": -0.019, "PBE0": 0.079, "ωB97M-V": 0.064, "Hartree–Fock": 0.195, "MP2": 0.076, "CCSD(T)": 0.084, "ZBL": 0.081, "Kr–C": 0.008, "Molière": 0.006}, {"distance_Å": 4.0, "r²SCAN": 0.066, "LDA": -0.031, "PBE0": 0.046, "ωB97M-V": 0.031, "Hartree–Fock": 0.142, "MP2": 0.04, "CCSD(T)": 0.051, "ZBL": 0.047, "Kr–C": 0.003, "Molière": 0.002}], "closest_approach": {"about": "The turning point of a head-on collision with that energy in the centre-of-mass frame, by interpolating each method's energies.", "values": [{"energy_eV": 1, "distance_Å": {"r²SCAN": 2.549, "LDA": 2.454, "PBE0": 2.565, "ωB97M-V": 2.582, "Hartree–Fock": 2.715, "MP2": 2.584, "CCSD(T)": 2.592, "ZBL": 2.651, "Kr–C": 2.314, "Molière": 2.326}, "formulas'_errors_in_%_of_r²SCAN's_distance": {"ZBL": 4.0, "Kr–C": -9.2, "Molière": -8.7}, "of_the_methods_but_Hartree–Fock": {"spread_in_%_of_r²SCAN's_distance": 5.4, "against_ZBL": "all stop the atoms closer together"}}, {"energy_eV": 3, "distance_Å": {"r²SCAN": 2.232, "LDA": 2.174, "PBE0": 2.235, "ωB97M-V": 2.251, "Hartree–Fock": 2.324, "MP2": 2.25, "CCSD(T)": 2.259, "ZBL": 2.212, "Kr–C": 2.003, "Molière": 2.035}, "formulas'_errors_in_%_of_r²SCAN's_distance": {"ZBL": -0.9, "Kr–C": -10.2, "Molière": -8.8}, "of_the_methods_but_Hartree–Fock": {"spread_in_%_of_r²SCAN's_distance": 3.8, "against_ZBL": "they disagree on the sign"}}, {"energy_eV": 10, "distance_Å": {"r²SCAN": 1.874, "LDA": 1.841, "PBE0": 1.874, "ωB97M-V": 1.886, "Hartree–Fock": 1.933, "MP2": 1.886, "CCSD(T)": 1.893, "ZBL": 1.778, "Kr–C": 1.67, "Molière": 1.721}, "formulas'_errors_in_%_of_r²SCAN's_distance": {"ZBL": -5.1, "Kr–C": -10.9, "Molière": -8.2}, "of_the_methods_but_Hartree–Fock": {"spread_in_%_of_r²SCAN's_distance": 2.8, "against_ZBL": "all stop the atoms farther apart"}}, {"energy_eV": 30, "distance_Å": {"r²SCAN": 1.537, "LDA": 1.519, "PBE0": 1.538, "ωB97M-V": 1.544, "Hartree–Fock": 1.575, "MP2": 1.545, "CCSD(T)": 1.549, "ZBL": 1.43, "Kr–C": 1.377, "Molière": 1.442}, "formulas'_errors_in_%_of_r²SCAN's_distance": {"ZBL": -7.0, "Kr–C": -10.4, "Molière": -6.2}, "of_the_methods_but_Hartree–Fock": {"spread_in_%_of_r²SCAN's_distance": 2.0, "against_ZBL": "all stop the atoms farther apart"}}, {"energy_eV": 100, "distance_Å": {"r²SCAN": 1.176, "LDA": 1.168, "PBE0": 1.177, "ωB97M-V": 1.181, "Hartree–Fock": 1.195, "MP2": 1.184, "CCSD(T)": 1.185, "ZBL": 1.098, "Kr–C": 1.073, "Molière": 1.147}, "formulas'_errors_in_%_of_r²SCAN's_distance": {"ZBL": -6.6, "Kr–C": -8.7, "Molière": -2.5}, "of_the_methods_but_Hartree–Fock": {"spread_in_%_of_r²SCAN's_distance": 1.4, "against_ZBL": "all stop the atoms farther apart"}}, {"energy_eV": 300, "distance_Å": {"r²SCAN": 0.871, "LDA": 0.867, "PBE0": 0.871, "ωB97M-V": 0.873, "Hartree–Fock": 0.881, "MP2": 0.875, "CCSD(T)": 0.876, "ZBL": 0.835, "Kr–C": 0.821, "Molière": 0.891}, "formulas'_errors_in_%_of_r²SCAN's_distance": {"ZBL": -4.1, "Kr–C": -5.8, "Molière": 2.3}, "of_the_methods_but_Hartree–Fock": {"spread_in_%_of_r²SCAN's_distance": 1.0, "against_ZBL": "all stop the atoms farther apart"}}, {"energy_eV": 1000, "distance_Å": {"r²SCAN": 0.599, "LDA": 0.598, "PBE0": 0.599, "ωB97M-V": 0.6, "Hartree–Fock": 0.602, "MP2": 0.601, "CCSD(T)": 0.601, "ZBL": 0.59, "Kr–C": 0.582, "Molière": 0.632}, "formulas'_errors_in_%_of_r²SCAN's_distance": {"ZBL": -1.6, "Kr–C": -2.9, "Molière": 5.4}, "of_the_methods_but_Hartree–Fock": {"spread_in_%_of_r²SCAN's_distance": 0.6, "against_ZBL": "all stop the atoms farther apart"}}, {"energy_eV": 3000, "distance_Å": {"r²SCAN": 0.4088, "LDA": 0.4081, "PBE0": 0.4087, "ωB97M-V": 0.4089, "Hartree–Fock": 0.4095, "MP2": 0.4093, "CCSD(T)": 0.4093, "ZBL": 0.408, "Kr–C": 0.4037, "Molière": 0.4251}, "formulas'_errors_in_%_of_r²SCAN's_distance": {"ZBL": -0.2, "Kr–C": -1.2, "Molière": 4.0}, "of_the_methods_but_Hartree–Fock": {"spread_in_%_of_r²SCAN's_distance": 0.3, "against_ZBL": "all stop the atoms farther apart"}}]}, "momentum_transfer_cross_section": {"about": "The classical scattering integral of 1 − cos θ over the impact area, at that energy in the centre-of-mass frame, by our own quadrature. A calculated curve counts only where it's positive, so the pair's attraction is left out. The nuclear stopping is the energy that the moving atom loses to one at rest, integrated over the impact area, and so is that area times half its loss in a head-on collision. It's for the elements' mean masses, and leaves out electronic stopping.", "values": [{"energy_eV": 100, "area_Å²": {"r²SCAN": 5.16, "LDA": 5.08, "PBE0": 5.17, "ωB97M-V": 5.2, "Hartree–Fock": 5.36, "MP2": 5.23, "CCSD(T)": 5.24, "ZBL": 4.45, "Kr–C": 4.23, "Molière": 4.76}, "formulas'_errors_in_%_of_r²SCAN's_area": {"ZBL": -13.8, "Kr–C": -18.0, "Molière": -7.7}, "nuclear_stopping": {"Ar on Ba": {"energy_in_the_laboratory_eV": 129, "eV_Å²": {"r²SCAN": 232.0, "ZBL": 200.0}}, "Ba on Ar": {"energy_in_the_laboratory_eV": 444, "eV_Å²": {"r²SCAN": 799.0, "ZBL": 689.0}}}}, {"energy_eV": 300, "area_Å²": {"r²SCAN": 2.98, "LDA": 2.95, "PBE0": 2.98, "ωB97M-V": 3.0, "Hartree–Fock": 3.06, "MP2": 3.01, "CCSD(T)": 3.02, "ZBL": 2.64, "Kr–C": 2.55, "Molière": 2.98}, "formulas'_errors_in_%_of_r²SCAN's_area": {"ZBL": -11.2, "Kr–C": -14.3, "Molière": 0.0}, "nuclear_stopping": {"Ar on Ba": {"energy_in_the_laboratory_eV": 387, "eV_Å²": {"r²SCAN": 403.0, "ZBL": 358.0}}, "Ba on Ar": {"energy_in_the_laboratory_eV": 1331, "eV_Å²": {"r²SCAN": 1380.0, "ZBL": 1230.0}}}}, {"energy_eV": 1000, "area_Å²": {"r²SCAN": 1.44, "LDA": 1.43, "PBE0": 1.44, "ωB97M-V": 1.44, "Hartree–Fock": 1.46, "MP2": 1.45, "CCSD(T)": 1.45, "ZBL": 1.38, "Kr–C": 1.34, "Molière": 1.59}, "formulas'_errors_in_%_of_r²SCAN's_area": {"ZBL": -4.6, "Kr–C": -7.2, "Molière": 10.1}, "nuclear_stopping": {"Ar on Ba": {"energy_in_the_laboratory_eV": 1291, "eV_Å²": {"r²SCAN": 649.0, "ZBL": 620.0}}, "Ba on Ar": {"energy_in_the_laboratory_eV": 4438, "eV_Å²": {"r²SCAN": 2230.0, "ZBL": 2130.0}}}}, {"energy_eV": 3000, "area_Å²": {"r²SCAN": 0.702, "LDA": 0.699, "PBE0": 0.702, "ωB97M-V": 0.703, "Hartree–Fock": 0.706, "MP2": 0.705, "CCSD(T)": 0.705, "ZBL": 0.689, "Kr–C": 0.673, "Molière": 0.774}, "formulas'_errors_in_%_of_r²SCAN's_area": {"ZBL": -1.9, "Kr–C": -4.1, "Molière": 10.2}, "nuclear_stopping": {"Ar on Ba": {"energy_in_the_laboratory_eV": 3873, "eV_Å²": {"r²SCAN": 949.0, "ZBL": 931.0}}, "Ba on Ar": {"energy_in_the_laboratory_eV": 13313, "eV_Å²": {"r²SCAN": 3260.0, "ZBL": 3200.0}}}}]}, "electronic_states": {"about": "In r²SCAN. The screening is the energy as a share of the bare nuclei's repulsion. The spin is the excess of electrons with one spin over those with the other, or 2S. Where S² is well over S(S + 1), the determinant mixes several spin states, and its spin needn't be the true ground state's. Other methods' spins are given where their lowest configuration's differs. A dipole is positive if the second atom's end is. The next configuration's energy is over the lowest's, and is given only where one that was run lies within 1 eV. It has to differ in its numbers of σ, π, δ or φ electrons, or of doubly filled orbitals.", "values": [{"distance_Å": 0.25, "screening": 0.177, "electrons": "28 σ, 30 π, 12 δ, 4 φ", "S²": 2.06, "highest_filled_level_eV": -4.43, "dipole_D": 2.01, "next_configuration_eV": 0.53, "starts_tried": 23}, {"distance_Å": 0.3, "screening": 0.138, "electrons": "29 σ, 31 π, 12 δ, 2 φ", "S²": 3.01, "highest_filled_level_eV": -4.29, "dipole_D": 0.89, "spin_in_other_methods": {"LDA": 0}, "next_configuration_eV": 0.17, "starts_tried": 18}, {"distance_Å": 0.35, "screening": 0.109, "electrons": "29 σ, 32 π, 12 δ, 1 φ", "highest_filled_level_eV": -4.02, "dipole_D": 0.49, "starts_tried": 20}, {"distance_Å": 0.4, "screening": 0.0876, "electrons": "30 σ, 32 π, 12 δ", "spin": 0, "S²": 0.28, "highest_filled_level_eV": -3.88, "dipole_D": -2.39, "next_configuration_eV": 0.42, "starts_tried": 14}, {"distance_Å": 0.45, "screening": 0.0718, "electrons": "30 σ, 32 π, 12 δ", "spin": 0, "S²": 0.0, "highest_filled_level_eV": -4.64, "dipole_D": -4.93, "starts_tried": 7}, {"distance_Å": 0.5, "screening": 0.0597, "electrons": "30 σ, 32 π, 12 δ", "spin": 0, "S²": 0.0, "highest_filled_level_eV": -4.8, "dipole_D": -5.37, "starts_tried": 7}, {"distance_Å": 0.6, "screening": 0.0412, "electrons": "30 σ, 32 π, 12 δ", "spin": 0, "S²": 0.0, "highest_filled_level_eV": -4.14, "dipole_D": -3.16, "starts_tried": 6}, {"distance_Å": 0.7, "screening": 0.0292, "electrons": "30 σ, 32 π, 12 δ", "spin": 0, "S²": 0.0, "highest_filled_level_eV": -4.31, "dipole_D": -0.66, "starts_tried": 10}, {"distance_Å": 0.8, "screening": 0.0218, "electrons": "30 σ, 32 π, 12 δ", "spin": 0, "S²": 0.0, "highest_filled_level_eV": -4.77, "dipole_D": 0.72, "starts_tried": 14}, {"distance_Å": 0.9, "screening": 0.0167, "electrons": "30 σ, 32 π, 12 δ", "spin": 0, "S²": 0.0, "highest_filled_level_eV": -2.99, "dipole_D": 0.73, "next_configuration_eV": 0.7, "starts_tried": 15}, {"distance_Å": 1.0, "screening": 0.0129, "electrons": "30 σ, 33 π, 11 δ", "S²": 2.03, "highest_filled_level_eV": -2.49, "dipole_D": 1.9, "spin_in_other_methods": {"LDA": 0, "PBE0": 0, "ωB97M-V": 0, "MP2": 0, "CCSD(T)": 0}, "next_configuration_eV": 0.14, "starts_tried": 17}, {"distance_Å": 1.1, "screening": 0.00996, "electrons": "31 σ, 33 π, 10 δ", "spin": 4, "S²": 6.01, "highest_filled_level_eV": -3.1, "dipole_D": 2.48, "next_configuration_eV": 0.37, "starts_tried": 22}, {"distance_Å": 1.2, "screening": 0.00759, "electrons": "31 σ, 33 π, 10 δ", "spin": 4, "S²": 6.01, "highest_filled_level_eV": -2.46, "dipole_D": 2.61, "spin_in_other_methods": {"MP2": 0}, "next_configuration_eV": 0.07, "starts_tried": 26}, {"distance_Å": 1.3, "screening": 0.00583, "electrons": "32 σ, 32 π, 10 δ", "spin": 0, "S²": 1.0, "highest_filled_level_eV": -2.22, "dipole_D": 0.42, "next_configuration_eV": 0.33, "starts_tried": 19}, {"distance_Å": 1.4, "screening": 0.00452, "electrons": "33 σ, 32 π, 9 δ", "highest_filled_level_eV": -2.54, "dipole_D": -1.69, "next_configuration_eV": 0.6, "starts_tried": 20}, {"distance_Å": 1.5, "screening": 0.0035, "electrons": "33 σ, 32 π, 9 δ", "highest_filled_level_eV": -2.11, "dipole_D": -1.16, "spin_in_other_methods": {"LDA": 0, "PBE0": 0, "ωB97M-V": 0, "Hartree–Fock": 0, "MP2": 0, "CCSD(T)": 0}, "next_configuration_eV": 0.02, "starts_tried": 17}, {"distance_Å": 1.6, "screening": 0.00269, "electrons": "34 σ, 32 π, 8 δ", "spin": 0, "S²": 0.0, "highest_filled_level_eV": -2.85, "dipole_D": -0.82, "next_configuration_eV": 0.35, "starts_tried": 12}, {"distance_Å": 1.8, "screening": 0.00158, "electrons": "34 σ, 32 π, 8 δ", "spin": 0, "S²": 0.0, "highest_filled_level_eV": -2.85, "dipole_D": -0.08, "next_configuration_eV": 0.61, "starts_tried": 12}, {"screening": 0.000909, "electrons": "34 σ, 32 π, 8 δ", "spin": 0, "S²": 0.0, "highest_filled_level_eV": -2.85, "dipole_D": -0.26, "next_configuration_eV": 0.62, "starts_tried": 12}, {"distance_Å": 2.2, "screening": 0.000507, "electrons": "34 σ, 32 π, 8 δ", "spin": 0, "S²": 0.0, "highest_filled_level_eV": -2.86, "dipole_D": -0.78, "next_configuration_eV": 0.57, "starts_tried": 12}, {"distance_Å": 2.4, "screening": 0.000277, "electrons": "34 σ, 32 π, 8 δ", "spin": 0, "S²": 0.0, "highest_filled_level_eV": -2.88, "dipole_D": -1.33, "next_configuration_eV": 0.51, "starts_tried": 12}, {"distance_Å": 2.6, "screening": 0.000151, "electrons": "34 σ, 32 π, 8 δ", "spin": 0, "S²": 0.0, "highest_filled_level_eV": -2.9, "dipole_D": -1.78, "next_configuration_eV": 0.47, "starts_tried": 12}, {"distance_Å": 2.8, "screening": 8.63e-05, "electrons": "34 σ, 32 π, 8 δ", "spin": 0, "S²": 0.0, "highest_filled_level_eV": -2.93, "dipole_D": -2.06, "next_configuration_eV": 0.44, "starts_tried": 12}, {"distance_Å": 3.0, "screening": 5.48e-05, "electrons": "34 σ, 32 π, 8 δ", "spin": 0, "S²": 0.0, "highest_filled_level_eV": -2.96, "dipole_D": -2.17, "next_configuration_eV": 0.43, "starts_tried": 12}, {"distance_Å": 3.25, "screening": 3.74e-05, "electrons": "34 σ, 32 π, 8 δ", "spin": 0, "S²": 0.0, "highest_filled_level_eV": -3.01, "dipole_D": -2.12, "next_configuration_eV": 0.43, "starts_tried": 12}, {"distance_Å": 3.5, "screening": 2.95e-05, "electrons": "34 σ, 32 π, 8 δ", "spin": 0, "S²": 0.0, "highest_filled_level_eV": -3.07, "dipole_D": -1.88, "next_configuration_eV": 0.45, "starts_tried": 12}, {"distance_Å": 3.75, "screening": 2.43e-05, "electrons": "34 σ, 32 π, 8 δ", "spin": 0, "S²": 0.0, "highest_filled_level_eV": -3.11, "dipole_D": -1.56, "next_configuration_eV": 0.46, "starts_tried": 12}, {"distance_Å": 4.0, "screening": 1.83e-05, "electrons": "34 σ, 32 π, 8 δ", "spin": 0, "S²": 0.16, "highest_filled_level_eV": -3.12, "dipole_D": -1.32, "next_configuration_eV": 0.47, "starts_tried": 12}]}, "convergence_with_the_basis": [{"distance_Å": 0.4, "r²SCAN_eV": {"double_zeta": 3218.1, "triple_zeta": 3178.4, "quadruple_zeta": 3168.7}, "triple_over_quadruple_in_%": 0.3}, {"distance_Å": 0.9, "r²SCAN_eV": {"double_zeta": 277.6, "triple_zeta": 269.1, "quadruple_zeta": 267.9}, "triple_over_quadruple_in_%": 0.4}, {"distance_Å": 1.5, "r²SCAN_eV": {"double_zeta": 34.5, "triple_zeta": 33.91, "quadruple_zeta": 33.69}, "triple_over_quadruple_in_%": 0.7}, {"distance_Å": 2.2, "r²SCAN_eV": {"double_zeta": 3.501, "triple_zeta": 3.348, "quadruple_zeta": 3.339}, "triple_over_quadruple_in_%": 0.3}], "against_VASP": {"about": "How close VASP's PAW files can come. These are other runs than those above: r²SCAN without spin and with Fermi smearing of 0.3 eV, for the pair and its atoms, so that both codes treat spin and occupations alike. The values are free energies. VASP had its PBE-made files, a cubic box of 11 Å and the stated cutoff. Its error is against PySCF with all electrons, and includes those of its frozen cores, its overlapping spheres, its cutoff and its box, and that of PySCF's basis. The box's reached 3.5% in tests with Cs, at 3 eV. VASP's error is given as a percentage only where the all-electron repulsion is over 3 eV. A null is a run that didn't converge or finish, as VASP's may not where its spheres overlap far.", "values": [{"distance_Å": 0.9, "all_electrons_eV": 269.1, "VASP_eV": {"Ar and Ba_sv at 400 eV": 299.5, "Ar_GW and Ba_sv_GW at 900 eV": 280.4}, "error_in_%": {"Ar and Ba_sv at 400 eV": 11.3, "Ar_GW and Ba_sv_GW at 900 eV": 4.2}}, {"distance_Å": 1.0, "all_electrons_eV": 187.7, "VASP_eV": {"Ar and Ba_sv at 400 eV": 215.0, "Ar_GW and Ba_sv_GW at 900 eV": 197.4}, "error_in_%": {"Ar and Ba_sv at 400 eV": 14.5, "Ar_GW and Ba_sv_GW at 900 eV": 5.2}}, {"distance_Å": 1.1, "all_electrons_eV": 131.7, "VASP_eV": {"Ar and Ba_sv at 400 eV": 153.2, "Ar_GW and Ba_sv_GW at 900 eV": 137.2}, "error_in_%": {"Ar and Ba_sv at 400 eV": 16.3, "Ar_GW and Ba_sv_GW at 900 eV": 4.2}}, {"distance_Å": 1.2, "all_electrons_eV": 92.02, "VASP_eV": {"Ar and Ba_sv at 400 eV": 108.8, "Ar_GW and Ba_sv_GW at 900 eV": 94.86}, "error_in_%": {"Ar and Ba_sv at 400 eV": 18.3, "Ar_GW and Ba_sv_GW at 900 eV": 3.1}}, {"distance_Å": 1.3, "all_electrons_eV": 64.99, "VASP_eV": {"Ar and Ba_sv at 400 eV": 77.62, "Ar_GW and Ba_sv_GW at 900 eV": 66.38}, "error_in_%": {"Ar and Ba_sv at 400 eV": 19.4, "Ar_GW and Ba_sv_GW at 900 eV": 2.1}}, {"distance_Å": 1.4, "all_electrons_eV": 46.74, "VASP_eV": {"Ar and Ba_sv at 400 eV": 55.55, "Ar_GW and Ba_sv_GW at 900 eV": 47.37}, "error_in_%": {"Ar and Ba_sv at 400 eV": 18.8, "Ar_GW and Ba_sv_GW at 900 eV": 1.3}}, {"distance_Å": 1.5, "all_electrons_eV": 33.73, "VASP_eV": {"Ar and Ba_sv at 400 eV": 39.61, "Ar_GW and Ba_sv_GW at 900 eV": 33.99}, "error_in_%": {"Ar and Ba_sv at 400 eV": 17.4, "Ar_GW and Ba_sv_GW at 900 eV": 0.8}}, {"distance_Å": 1.6, "all_electrons_eV": 24.37, "VASP_eV": {"Ar and Ba_sv at 400 eV": 28.25, "Ar_GW and Ba_sv_GW at 900 eV": 24.47}, "error_in_%": {"Ar and Ba_sv at 400 eV": 15.9, "Ar_GW and Ba_sv_GW at 900 eV": 0.4}}, {"distance_Å": 1.8, "all_electrons_eV": 12.78, "VASP_eV": {"Ar and Ba_sv at 400 eV": 14.43, "Ar_GW and Ba_sv_GW at 900 eV": 12.79}, "error_in_%": {"Ar and Ba_sv at 400 eV": 12.9, "Ar_GW and Ba_sv_GW at 900 eV": 0.1}}, {"distance_Å": 2.0, "all_electrons_eV": 6.633, "VASP_eV": {"Ar and Ba_sv at 400 eV": 7.314, "Ar_GW and Ba_sv_GW at 900 eV": 6.624}, "error_in_%": {"Ar and Ba_sv at 400 eV": 10.3, "Ar_GW and Ba_sv_GW at 900 eV": -0.1}}, {"distance_Å": 2.2, "all_electrons_eV": 3.362, "VASP_eV": {"Ar and Ba_sv at 400 eV": 3.642, "Ar_GW and Ba_sv_GW at 900 eV": 3.348}, "error_in_%": {"Ar and Ba_sv at 400 eV": 8.3, "Ar_GW and Ba_sv_GW at 900 eV": -0.4}}]}, "run_times": ["a free atom's levels in PySCF, in r²SCAN and then Hartree–Fock, to choose its frozen core, 2 runs (1 atoms): 3 to 6 s each on 16 vCPUs (AMD EPYC).", "all-electron runs of a free atom in PySCF: a search of its configurations in r²SCAN, and then LDA, PBE0, ωB97M-V, Hartree–Fock, MP2 and CCSD(T), 2 runs (1 atoms): 6 to 74 s each on 16 vCPUs (Intel Xeon).", "all-electron runs of the pair at each distance in PySCF: a search of its configurations in r²SCAN, and then LDA, PBE0, ωB97M-V, Hartree–Fock, MP2 and CCSD(T) (2 atoms): 4,456 s on 32 vCPUs (AMD EPYC).", "a search of the pair's configurations, in all-electron Hartree–Fock in PySCF (2 atoms): 1,018 s on 16 vCPUs (AMD EPYC).", "all-electron r²SCAN single points without spin in PySCF, of the pair and its atoms (2 atoms): 70 s on 16 vCPUs (AMD EPYC)."]}